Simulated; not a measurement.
{"formula": "W3Al2Si4", "space_group": "C2", "property": "Bader charges", "method": {"name": "r²SCAN, with Bader's analysis of the density", "program": "our DFT code", "known_error": "In our tests on over 100 crystals, our DFT code's and VASP's mean charges of an element differed by 0.01 e in the median, and by about 0.3 e at most, in perchlorates, where our DFT code's match a calculation with all the electrons."}, "notes": ["Sites are numbered by element in the order of the structure's list, and are given only where an element's atoms differ by 0.05 e or more.", "A Bader charge is not an oxidation state: in a salt it's usually smaller, and in an alloy it also counts how the atoms share the space.", "Our own script averages the atoms' charges, and gives any maximum of the density on a bond between two like atoms of a non-metal or metalloid to those atoms.", "Electrons between the atoms, as in an electride, count as an atom's unless the density has a maximum there.", "The values leave out spin–orbit coupling."], "structure": {"cell": {"a": 4.685, "b": 8.152, "c": 6.546, "beta": 90.17}, "sites": [["W", "2a", 0, 0, 0], ["W", "4c", 0.2484, 0.7459, 0.3233], ["Al", "4c", 0.2418, 0.4158, 0.3387], ["Si", "2a", 0, 0.3419, 0], ["Si", "2a", 0, 0.6563, 0], ["Si", "4c", 0.2449, 0.5817, 0.6674]], "relaxed_in": "r²SCAN", "starting_structure": "a calculated one, made by putting other elements into a structure from the Materials Project or the Crystallography Open Database and relaxing it with the learned potential PET-OMat"}, "values": {"mean_charges_e": {"W": -0.62, "Al": 1.94, "Si": -0.5}, "charges_of_unlike_sites_e": {"W1": -0.31, "W2": -0.78, "Si1": -0.59, "Si2": -0.14, "Si3": -0.65}, "mean_basin_volumes_Å3": {"W": 18.6, "Al": 5.4, "Si": 14.6}}, "ground_state": {"method": "r²SCAN", "program": "our DFT code", "energy_above_hull_meV_per_atom": 0, "magnetic_order": "none"}, "run_times": {"this_property": ["Our DFT code, r²SCAN single point with Bader charges (9 atoms, 648 k-points): 24 s on 16 vCPUs (AMD EPYC)."]}}